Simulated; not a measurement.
{"formula": "C11H10N2O2", "space_group": "P2_1", "property": "Bader charges", "method": {"name": "r²SCAN+rVV10, with Bader's analysis of the density", "program": "our DFT code", "known_error": "In our tests on over 100 crystals, our DFT code's and VASP's mean charges of an element differed by 0.01 e in the median, and by about 0.3 e at most, in perchlorates, where our DFT code's match a calculation with all the electrons."}, "notes": ["Sites are numbered by element in the order of the structure's list, and are given only where an element's atoms differ by 0.05 e or more.", "A Bader charge is not an oxidation state: in a salt it's usually smaller, and in an alloy it also counts how the atoms share the space.", "Our own script averages the atoms' charges, and gives any maximum of the density on a bond between two like atoms of a non-metal or metalloid to those atoms.", "The remaining notes are on the crystal's structure and ground state.", "In a crystal of molecules, the gap in r²SCAN+rVV10 was typically 35 to 45% narrower than by G₀W₀ in our tests."], "values": {"mean_charges_e": {"C": 0.36, "H": 0.12, "O": -1.25, "N": -1.33}, "charges_of_unlike_sites_e": {"C1": 0.4, "C2": 1.97, "C3": -0.04, "C4": 0.04, "C5": -0.04, "C6": 0.35, "C7": 1.41, "C8": -0.03, "C9": -0.06, "C10": -0.05, "C11": -0.02, "H1": 0.04, "H2": 0.05, "H3": 0.12, "H4": 0.14, "H5": 0.07, "H6": 0.55, "H7": 0.04, "H8": 0.09, "H9": 0.06, "H10": 0.06}, "mean_basin_volumes_Å3": {"C": 9.7, "H": 5.8, "O": 17.7, "N": 12.6}}, "structure": {"cell": {"a": 6.192, "b": 6.836, "c": 10.857, "beta": 99.99}, "sites": [["C", "2a", 0.0401, 0, 0.1582], ["C", "2a", 0.0192, 0.8474, 0.8514], ["C", "2a", 0.1482, 0.2467, 0.4487], ["C", "2a", 0.1623, 0.4592, 0.9055], ["C", "2a", 0.1595, 0.2423, 0.5778], ["C", "2a", 0.3319, 0.2178, 0.2574], ["C", "2a", 0.3055, 0.618, 0.9491], ["C", "2a", 0.335, 0.2127, 0.3966], ["C", "2a", 0.3581, 0.2053, 0.6559], ["C", "2a", 0.4545, 0.6735, 0.3959], ["C", "2a", 0.4665, 0.6764, 0.5247], ["H", "2a", -0.0072, 0.2787, 0.3892], ["H", "2a", 0.0127, 0.2679, 0.6172], ["H", "2a", 0.1561, 0.8852, 0.1921], ["H", "2a", 0.2158, 0.3107, 0.9257], ["H", "2a", 0.3004, 0.6391, 0.3359], ["H", "2a", 0.329, 0.9176, 0.9444], ["H", "2a", 0.3211, 0.6452, 0.5646], ["H", "2a", 0.3908, 0.3586, 0.229], ["H", "2a", 0.4393, 0.1038, 0.2316], ["H", "2a", 0.3666, 0.1992, 0.7565], ["O", "2a", 0.04, 0.5155, 0.1737], ["O", "2a", 0.4935, 0.6051, 0.0108], ["N", "2a", 0.1144, 0.1862, 0.1833], ["N", "2a", 0.2232, 0.8022, 0.9164]], "relaxed_in": "r²SCAN+rVV10", "starting_structure": "a measured one from the Crystallography Open Database"}, "ground_state": {"method": "r²SCAN+rVV10", "program": "our DFT code", "energy_above_hull_meV_per_atom": 171, "magnetic_order": "none"}, "notes_on_the_results": {"notes": ["The remaining notes are on the crystal's structure and ground state.", "Its volume ends 7% smaller than in the measured structure from which it began. The calculation leaves out thermal and zero-point expansion."]}, "run_times": {"this_property": ["Our DFT code, r²SCAN+rVV10 single point with Bader charges (50 atoms, 90 k-points): 27 s on 16 vCPUs (AMD EPYC)."]}}